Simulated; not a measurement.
{"formula": "CaHf2Ir3", "space_group": "P4/mmm", "property": "Bader charges", "method": {"name": "r²SCAN, with Bader's analysis of the density", "program": "our DFT code", "known_error": "In our tests on over 100 crystals, our DFT code's and VASP's mean charges of an element differed by 0.01 e in the median, and by about 0.3 e at most, in perchlorates, where our DFT code's match a calculation with all the electrons."}, "notes": ["Sites are numbered by element in the order of the structure's list, and are given only where an element's atoms differ by 0.05 e or more.", "A Bader charge is not an oxidation state: in a salt it's usually smaller, and in an alloy it also counts how the atoms share the space.", "Our own script averages the atoms' charges, and gives any maximum of the density on a bond between two like atoms of a non-metal or metalloid to those atoms.", "Electrons between the atoms, as in an electride, count as an atom's unless the density has a maximum there.", "The values leave out spin–orbit coupling."], "caution": "The crystal's structure or ground state is in some doubt; see the notes after the results.", "structure": {"cell": {"a": 3.214, "c": 10.696}, "sites": [["Ca", "1a", 0, 0, 0], ["Hf", "2g", 0, 0, 0.3376], ["Ir", "1d", 0.5, 0.5, 0.5], ["Ir", "2h", 0.5, 0.5, 0.2005]], "relaxed_in": "r²SCAN", "starting_structure": "a calculated one from the Alexandria database"}, "values": {"mean_charges_e": {"Ca": 1.33, "Hf": 1.82, "Ir": -1.66}, "charges_of_unlike_sites_e": {"Ir1": -1.61, "Ir2": -1.68}, "mean_basin_volumes_Å3": {"Ca": 12.9, "Hf": 11.9, "Ir": 24.6}}, "ground_state": {"method": "r²SCAN", "program": "our DFT code", "energy_above_hull_meV_per_atom": 0, "magnetic_order": "ferromagnetic", "kind_of_order_is_decided_in_this_method": false}, "notes_on_the_results": {"notes": ["The remaining notes are on the crystal's structure and ground state.", "The magnetic order is undecided, since the lowest states are too close to rank with confidence. DFT often gives a metal weak moments that the real one lacks, so this one's may not be real."]}, "run_times": {"this_property": ["Our DFT code, r²SCAN single point with Bader charges (6 atoms, 968 k-points, spin-polarised): 94 s on 4 vCPUs (AMD EPYC)."]}}